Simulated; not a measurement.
{"film": "amorphous In–Ga oxide (In:Ga = 1:2)", "defect": "one added H", "method": "Plane-wave PAW DFT in VASP 6.6.1, with the potentials In_d, Ga_d_GW, Zn, O and H, at 450 eV, in a periodic amorphous cell of about 72 metal atoms, made self-consistent at the one k-point (¼, ¼, ¼). Each run begins with a rough one in PBEsol, which in a charged cell gives a BRMIX warning, as it starts from neutral atoms. Every run is a single point at a structure that r²SCAN relaxed in our DFT code, in a cell that a learned potential had quenched. A defect's structure is a minimum from a search about one site. It needn't be the lowest there, nor its charge the stable one. The cell has one defect for about 100 O, and a uniform background cancels any charge. Its O are matched to the perfect film's by the least movement, which also names any vacant site, and a distance from the defect is from the nearest of that site and its H. r²SCAN and LAK are meta-GGAs, and HSE06 is a screened hybrid. A shift is a core electron's binding energy, as XPS sees it, less its element's mean in the perfect cell. An initial-state shift has no hole, and is that of the depth of r²SCAN's 1s level, for the metals too. A shift with the hole comes from the cost in total energy of taking an electron from one atom's O 1s, In 3d, Ga 2p or Zn 2p shell and out of the cell, while the valence electrons relax, without spin, and the atoms and the other core electrons are held. That cost less the 1s level's depth is set against its mean over eight O, or two atoms of that metal, drawn at random from the perfect cell, and the difference is added to the initial-state shift. A defect's cell is aligned with the perfect one on the levels of the half of the atoms that lie furthest from the defect. The atoms described are any hydroxyl's O, the nearest metal to any H on metal and, where electrons are trapped, the nearby metal or pair of metals whose spheres gain most s electrons in r²SCAN. Beside an H, those must also match the metals that hold the electrons in our DFT code. If that leaves no O or no metal, the most changed one is added, which is that within 4 Å whose 1s level the defect moves most, up or down. In, Ga and Zn count as bonded to O within 2.65, 2.35 and 2.5 Å, and to H within 2.45, 2.2 and 2.25, and H to O within 1.3.", "film's_making": "The film is modelled by 8 cubic, periodic and stoichiometric cells of 180 atoms, with no surface and no hydrogen of their own. A learned potential cooled each from a melt, at 10 K/ps from 1,900 to 700 K, at no pressure. r²SCAN relaxed the cells to zero pressure, though a cube keeps a shear stress of about 1 GPa, and aged them: it put a vacancy (neutral, and +2) or a proton at each O, or a hydride beside each metal atom, relaxed, undid that and relaxed again, and kept any form that was over 0.04 eV lower with no O–O or metal–metal bond. A wider search can still find lower ones. A sputtered or ALD film isn't made so, and its structure may differ.", "known_errors": "An initial-state shift can have the wrong sign beside a defect: in our first 450 or so defects, r²SCAN's hole added 0.4 to 1.0 eV at a hydroxyl, and took 0.3 to 1.0 eV from a metal with trapped electrons, 0.2 ± 0.1 from a hydride's metal and 0.1 ± 0.2 from an O beside a vacancy. Beside a charged defect that was alone, with no free carriers, the shifts would be roughly 0.2 eV higher for each positive charge and lower for each negative one, which can be 100% of them, and that isn't added. The few drawn atoms leave the zero of the shifts with a hole unsure by about 0.04 eV, or 8% of a shift of 0.5 eV. In five defects' cells, a cutoff of 600 eV or four k-points moved r²SCAN's shifts by at most 0.01 eV, or 2% of their mean size. Between gases, such shifts were within about 5% of those of PySCF with all electrons, though each metal had only two or three gases. No larger cell was tried, and no second code has repeated a film.", "lab_check": "Against hydroxyls' measured O 1s shifts in eight crystalline hydroxides and oxyhydroxides, r²SCAN's were 14% (0.16 eV) off on average, mostly too small, which passes our bar of 25%. LAK's and HSE06's were 12% off. In amorphous InGaZnO₄, ZnGa₂O₄ and ZnAl₂O₄, seven separations of O 1s from a metal's line, less the same in that metal's own oxide, were 92% (0.23 eV) off in r²SCAN, which misses that bar, though the sources themselves scatter by 0.1 to 0.3 eV. The shifts of metal–metal bonds in GaSe and InSe had the right sign and were 33% too small, but are too few for a test. No shift at a vacancy or a hydride was checked.", "series": "XPS shifts: added H atoms in amorphous In–Ga oxide (In:Ga = 1:2)", "cell": {"name": "cell 2, site 159", "atoms_with_no_defect": "In24 Ga48 O108", "side_Å": 13.1, "film's_density_g/cm³": 5.82}, "charge": "−1", "hydrogen_is": "H on metal", "atoms_within_4_Å_of_the_defect_or_described_below,_by_their_numbers_in_this_cell,_xyz_in_Å": "H 180: 0.00 0.00 0.00; In 20: -1.39 0.87 -0.62; In 23: 1.90 -0.43 -0.33; O 138: 0.93 -2.18 0.22; O 100: -0.52 2.42 0.58; O 96: 1.21 -0.26 -2.31; O 159: -1.51 -1.58 -1.59; O 89: -0.85 -0.44 2.54; O 177: 2.37 1.28 0.73; Ga 71: 0.87 2.03 1.79; In 15: -0.45 -2.42 1.76; O 105: -2.83 1.01 1.18; O 79: -3.31 0.38 -1.32; In 17: -0.20 -1.72 -3.20; O 106: 1.57 0.90 3.17; O 168: -1.73 2.49 -2.07; O 133: -2.37 -2.74 1.08; Ga 28: -2.58 0.03 2.78; Ga 43: 1.15 -3.65 -0.86", "about_this_form": ["This form came from a search for H on metal, which usually isn't the lowest at this charge: in r²SCAN a hydroxyl beside a metal–metal bond is often lower.", "The film doesn't go back once this defect is undone, so its changes include a lasting rearrangement."], "atoms": [{"line": "O 1s of atom 159", "is": "the most changed O within 4 Å", "neighbours_(and_how_many_O_each_metal_has)": "In at 2.08 Å (6 O), In at 2.17 Å (6 O), In at 2.17 Å (5 O), In at 2.63 Å (5 O)", "from_the_defect_Å": 2.7, "in_the_perfect_film": "In at 2.11 Å (6 O), In at 2.20 Å (5 O), In at 2.24 Å (5 O), In at 2.29 Å (6 O)", "moved_from_there_Å": 0.16, "initial-state_shift_in_r²SCAN_eV": -0.62, "of_which_the_change_from_the_perfect_film_eV": -0.59, "shift_with_the_hole_eV": {"r²SCAN": -0.97, "LAK": -0.98, "HSE06": -0.98}}, {"line": "In 3d of atom 20", "is": "the nearest metal to an H on metal", "neighbours": "O at 2.11, 2.15, 2.20, 2.31 and 2.63 Å; H at 1.75 Å; nearest metal Ga at 3.10 Å", "from_the_defect_Å": 1.75, "in_the_perfect_film": "O at 2.01, 2.09, 2.20, 2.23 and 2.26 Å; nearest metal Ga at 3.04 Å", "moved_from_there_Å": 0.31, "initial-state_shift_in_r²SCAN_eV": 0.18, "of_which_the_change_from_the_perfect_film_eV": -0.19, "shift_with_the_hole_eV": {"r²SCAN": 0.0, "LAK": -0.01, "HSE06": -0.02}}], "other_atoms_within_4_Å": {"columns": "the atom (and its neighbours), its distance from the defect in Å, its initial-state shift in r²SCAN, and the change in that from the perfect film, in eV", "rows": ["In 23 (4 O and 1 H, was 5 O) 1.98 0.12 0.13", "O 138 (In2Ga) 2.38 -0.10 -0.08", "O 100 (In2Ga) 2.54 -0.83 -0.57", "O 96 (In2Ga) 2.62 0.05 -0.03", "O 89 (In2Ga) 2.71 -0.30 0.04", "O 177 (In2Ga2) 2.79 -0.19 0.26", "Ga 71 (5 O) 2.84 -0.54 -0.14", "In 15 (5 O) 3.02 -0.07 0.07", "O 105 (In2Ga2) 3.23 0.28 -0.37", "O 79 (In2Ga) 3.59 -0.46 -0.08", "In 17 (6 O) 3.64 0.20 -0.16", "O 106 (In2Ga) 3.65 -0.67 -0.09", "O 168 (InGa2) 3.67 0.25 -0.24", "O 133 (In2Ga) 3.79 0.15 -0.07", "Ga 28 (4 O) 3.79 -0.25 -0.19", "Ga 43 (4 O) 3.92 0.13 -0.03"]}, "initial-state_shifts_in_r²SCAN_of_the_cell's_108_O": {"mean_change_from_the_perfect_film_of_the_11_within_4_Å_eV": -0.17, "greatest_eV": {"here": 0.79, "at_the_same_sites_in_the_perfect_film": 0.82}, "number_over_+0.8_eV": {"here": 0, "at_the_same_sites_in_the_perfect_film": 1}}, "rough_addition_to_the_shifts_beside_the_defect_if_it_were_alone,_with_no_background_or_free_carriers,_as_a_point_charge_in_the_film's_calculated_static_permittivity_eV": -0.2, "mean_seconds_for_one_hole_on_16_vCPUs,_with_the_last_two_starting_from_r²SCAN's_orbitals": {"the start in PBEsol": 322, "r²SCAN": 528, "LAK": 690, "HSE06": 2994}, "run_times": ["r²SCAN ground state, with core levels and field gradients, in VASP, 2 runs (180 to 181 atoms): 603 to 780 s each on 16 vCPUs (AMD EPYC, Intel Xeon).", "single points with a core hole in r²SCAN, then LAK, then HSE06, in VASP, 2 runs (181 atoms): 3,736 to 5,337 s each on 16 vCPUs (AMD EPYC, Intel Xeon).", "LAK ground state, with core levels and field gradients, in VASP (181 atoms): 574 s on 16 vCPUs (AMD EPYC).", "HSE06 ground state, with core levels and field gradients, in VASP (181 atoms): 3,126 s on 16 vCPUs (Intel Xeon)."]}